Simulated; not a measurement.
{"formula": "Na3Li3HgBr8", "space_group": "R-3m", "property": "orbital make-up of the electronic states", "method": {"name": "r²SCAN+rVV10, with Löwdin's projections of the states", "program": "our DFT code", "known_error": "In our tests on 61 crystals, our DFT code and VASP agreed within 0.05 eV on a centre and 1 point on a share nine times in ten, but another choice of orbitals often changes a share by 10 to 60% of itself, and typically moves a centre by 0.1 eV, or by 0.3 for an early metal's d and 0.7 for a metal's p."}, "notes": ["Our DFT code projects the states on free atoms' orbitals, made orthogonal by Löwdin's method, and our own script averages over energy, so counts and shares are approximate.", "A shell's centre is the mean energy of the middle 80% of its filled states, over all its element's atoms, and its marks are the means around their 10% and 90% points. Its count includes its share of the bonds, so a formally empty shell has one too.", "Energies are from the valence-band top, and states are counted down to −17 eV. A shell may have gaps between its marks, so its centre is a mean and needn't be a level. Weight in a distant band can pull a mark far out, and the centre too.", "The shares of the highest filled and the lowest empty state are means over any states that are degenerate with them. Those within 0.3 eV can differ, since a flatter band nearby can outweigh that state.", "These states are calculated without spin–orbit coupling, which would split Br 4p and Hg 5d.", "The remaining notes are on the crystal's structure and ground state.", "The gap of a halide in r²SCAN+rVV10 is typically 25 to 35% too narrow, by our tests."], "caution": "Some of these results are doubtful; see the notes after them.", "values": {"filled_shells": {"Hg 5d": {"electrons_per_atom": 10.0, "centre_eV": -5.48, "lower_mark_eV": -5.7, "upper_mark_eV": -4.4}, "Br 4p": {"electrons_per_atom": 5.7, "centre_eV": -1.57, "lower_mark_eV": -2.9, "upper_mark_eV": -0.6}}, "shares_within_0.3_eV_of_the_valence_band_top_percent": {"Br 4p": 91, "Hg 5d": 9, "the rest": 1}, "shares_within_0.3_eV_of_the_conduction_band_bottom_percent": {"Br 4p": 36, "the rest": 64}, "shares_of_the_highest_filled_state_percent": {"Br 4p": 91, "Hg 5d": 9}, "shares_of_the_lowest_empty_state_percent": {"Br 4p": 33, "the rest": 67}}, "structure": {"cell": {"a": 7.968, "c": 19.994}, "sites": [["Na", "9d", 0.5, 0, 0.5], ["Li", "9e", 0.5, 0, 0], ["Hg", "3a", 0, 0, 0], ["Br", "6c", 0, 0, 0.2561], ["Br", "18h", 0.1629, 0.8371, 0.5885]], "relaxed_in": "r²SCAN+rVV10", "starting_structure": "a calculated one from the Alexandria database"}, "ground_state": {"method": "r²SCAN+rVV10", "program": "our DFT code", "energy_above_hull_meV_per_atom": 14, "magnetic_order": "none"}, "notes_on_the_results": {"notes": ["The rest of the states lies in shells that aren't named, such as most elements' outer s, or in no orbital, as between the atoms. At the conduction-band bottom it is so large that the named shells are a poor description. Most metals' empty p shells aren't projected on, so their neighbours' counts and shares take in part of that weight."]}, "run_times": {"this_property": ["Our DFT code, r²SCAN+rVV10 single point with density of states (15 atoms, 4×4×4 k-mesh, 9×9×9 k-mesh for the density of states): 29 s on 16 vCPUs (Intel Xeon)."]}}